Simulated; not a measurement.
{"formula": "CuNiI4", "space_group": "C2", "property": "relaxed structure and formation energy", "method": {"name": "r²SCAN+U+rVV10 (U = 2.4 eV on Ni)", "program": "dft", "known_error": "On oxides and halides with a U in our tests, it missed measured formation enthalpies by 0.03 eV per atom and volumes by 2% on average. Its competing phases and elements may have used any of our builds. Put on one zero, their energies agreed within 0.13 meV per atom in nine of ten, but about one magnetic run in fifty ended in another state."}, "notes": ["A learned potential took the relaxation's first steps, and DFT finished it. No distortion of lower symmetry was looked for, except any that an order of spins or orbitals brings, so the crystal may be unstable against one.", "The values with spin–orbit coupling rest on a further run, with no atom moved and the spins started along c. All the others leave it out.", "The hull is built from a list of measured and predicted phases of these elements, in the same method. Most of those were relaxed by a learned potential and then loosely by DFT, which in a few left the potential's cell as it was.", "The energies of the metals with a U, and of O₂, F₂ and Cl₂, each have a shift that is fitted to measured formation enthalpies.", "A label such as I1 counts that element's sites, in the structure's order.", "The formation energy is relative to fcc Cu, Ni's fitted energy and solid I₂.", "Our list of phases has no other structure of this formula, so none was compared.", "r²SCAN binds monovalent Cu in halides too weakly against divalent Cu and the metal, by 0.3 to 0.5 eV for each Cu atom in our tests against measurement. So it makes the real CuCl, CuBr and CuI unstable, and halides with less Cu too stable.", "Its gap is called direct or indirect in the zone of the magnetic cell, which is twice as large as the crystal's primitive cell and folds its bands.", "Its two gaps alone don't show whether spin–orbit coupling has inverted the bands.", "With spin–orbit coupling a gap in r²SCAN+U+rVV10 is usually too narrow, unless the bands are inverted, so it needn't be nearer the real one than the gap without.", "r²SCAN+U+rVV10 can choose the wrong magnetic order, or give one to a crystal that really has none.", "With a U, an order of the d orbitals can distort a crystal far more than it really does."], "caution": "Some of these results are doubtful; see the notes after them.", "values": {"formation_energy_eV_per_atom": -0.114, "energy_above_hull_meV_per_atom": 112, "band_gap_eV": 0.29, "gap_is_direct": false, "least_direct_gap_eV": 0.44, "density_g_per_cm3": 5.1, "volume_Å3_per_atom": 34.17, "magnetic_order": "antiferromagnetic", "kind_of_order_is_decided_in_this_method": false, "net_moment_μB_per_formula_unit": 0.0, "formation_energy_with_spin_orbit_eV_per_atom": -0.107, "band_gap_with_spin_orbit_eV": 0.09, "dimensions_of_bonding": 3, "is_polar": true, "nearest_neighbours_Å": {"Cu–I": 2.56, "Ni–I": 2.57}, "neighbours": {"Cu": "4 I (2 at 2.56 and 2 at 2.58 Å) [CuI₄, with angles of 99, 124 and 140°]", "Ni": "4 I (2 at 2.57 and 2 at 2.61 Å) [NiI₄, with angles of 99, 101, 110 and 145°]", "I1": "1 Cu at 2.56 Å and 1 Ni at 2.61 Å (Cu–I–Ni 106°)", "I2": "1 Ni at 2.57 Å and 1 Cu at 2.58 Å (Ni–I–Cu 102°)"}, "lowest_mixture_of_other_formulas": [{"formula": "NiI2", "space_group": "R-3m", "share_of_atoms": 0.5, "formation_energy_eV_per_atom": -0.283, "structure_is_from": "the Materials Project"}, {"formula": "Cu3I4", "space_group": "P-43m", "share_of_atoms": 0.389, "formation_energy_eV_per_atom": -0.217, "structure_is_from": "OQMD"}, {"formula": "I2", "share_of_atoms": 0.111}], "energy_above_that_mixture_meV_per_atom": 112}, "structure": {"cell": {"a": 9.218, "b": 8.706, "c": 6.788, "beta": 131.17}, "sites": [["Cu", "2a", 0, 0, 0], ["Ni", "2b", 0, 0.2716, 0.5], ["I", "4c", 0.2176, 0.1002, 0.4715], ["I", "4c", 0.2432, 0.3615, 0.9791]], "relaxed_in": "r²SCAN+U+rVV10 (U = 2.4 eV on Ni)", "before_relaxation": {"source": "a calculated one from the Alexandria database", "space_group": "I-4", "cell": {"a": 6.283, "c": 11.236}, "sites": [["Cu", "2a", 0, 0, 0], ["Ni", "2c", 0, 0.5, 0.25], ["I", "8g", 0.2291, 0.2578, 0.1257]]}}, "notes_on_the_results": {"notes": ["The crystal's relaxation began in space group I-4 with 6 atoms in the primitive cell, and didn't keep that symmetry.", "Through its 4 I, Cu shares corners with 4 Ni. Through its 4 I, Ni shares corners with 4 Cu.", "The magnetic order is undecided, since the orders that were compared may have ended in different structures or states.", "Occupations of the d shells' natural orbitals, out of 1 for each spin, with U = 2.4 eV on Ni: Ni, majority 1.00 × 3, 0.99 × 2 and minority 1.00, 0.99 × 2, 0.29, 0.18.", "The electrons with a U may settle in several states, and this is the lowest that a search found in this cell. The orbitals with a U have less symmetry than the starting structure, and the atoms were free to follow.", "The crystal has moments on Cu, which has no U, and in our tests on such compounds so narrow a gap in r²SCAN+U+rVV10 was typically a seventh of HSE06's."]}, "run_times": {"relaxation_and_ground_state": ["The learned potential PET-OMat, first guess at the structure, which DFT may not use (6 atoms): 8 s on 4 vCPUs (AMD EPYC).", "r²SCAN+U+rVV10 single point (6 atoms, 4×4×4 k-mesh, spin-polarised): 2.1 min on 4 vCPUs (Intel Xeon).", "r²SCAN+U+rVV10 search for the lowest filling of the orbitals, 4 runs (spin-polarised, light settings): from 90 s (6 atoms, 3×3×3 k-mesh) to 5.5 min (12 atoms, 12 k-points) on 4 vCPUs (Intel Xeon), summing to 14 min.", "r²SCAN+U+rVV10 single point, 10 runs: from 39 s (12 atoms, 18 k-points, spin-polarised, light settings) to 2.0 min (6 atoms, 128 k-points, spin-polarised, light settings) on 4 vCPUs (Intel Xeon), summing to 10 min.", "r²SCAN+U+rVV10 single point, 29 runs (spin-polarised): from 15 s (12 atoms, 24 k-points) to 2.2 min (12 atoms, 256 k-points) on 16 vCPUs (Intel Xeon), summing to 19 min.", "r²SCAN+U+rVV10 relaxation, 7 runs (spin-polarised): from 74 s (6 atoms, 6×6×6 k-mesh, 6 steps) to 8.2 min (12 atoms, 224 k-points, 13 steps) on 16 vCPUs (Intel Xeon), summing to 28 min.", "r²SCAN+U+rVV10 single point with band energies, 4 runs (12 atoms, spin-polarised): from 22 s (32 k-points, bands at 14 k-points) to 4.8 min (224 k-points, bands at 193 k-points) on 16 vCPUs (Intel Xeon), summing to 9.1 min.", "r²SCAN+U+rVV10+SOC single point with band energies, 2 runs (12 atoms, 32 k-points): 70 s (bands at 14 k-points) and 86 s (with a search for the band edges over many further k-points) on 16 vCPUs (Intel Xeon).", "Together these used 17 vCPU-hours."]}}